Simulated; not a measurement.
{"series": "dissociative adsorption, as the crystal changes (reaction: AsH₃(g) → AsH₂* + H*; face: (001)-2×4 with mixed dimers; cover of the other sites: none; site: the two atoms of one dimer)", "what_changes": "the crystal", "about": "These values are gathered from the members' own records, and the series may have further members that aren't given here. A pair of members is compared in the methods that have both. The methods disagree on it if two put it in opposite orders, each by more than any stated margin, and it's otherwise too close to tell if one is within that margin. Signs are counted likewise. A percentage is null where the mean size is within the margin. Agreement between methods doesn't show that they're right.", "quantities": [{"quantity": "the barrier from the lowest earlier minimum on the surface to the saddle, in eV", "methods_and_checks": ["Plane-wave PAW DFT on slabs in the DFT code, with no zero-point terms. A learned potential proposed the structures, r²SCAN+rVV10 converged them, and any other method is a single point on those. This sort of step missed our check against measurements. Against 3 measured activation energies of hydrides' and HCl's sticking on Si(001) and Ge(001), with zero-point terms added and the lowest of our mechanisms for each, r²SCAN+rVV10 was off by 0.33 eV on average (98% of their mean size), and too low in each. On the same structures the error was 0.26 eV (77%) in HSE06-D3(BJ), 0.21 eV (62%) in rev-vdW-DF2, 0.19 eV (57%) in RPBE. An apparent activation energy of sticking is only a rough measure of the saddle's energy from the gas. RPBE has no dispersion term, so can put a state that dispersion binds, as it does a large adsorbed molecule, far too high. The methods' agreement is therefore also counted without it."], "members": [{"member": "GaP, at the two atoms of one dimer (bare Ga and bare P)", "r²SCAN+rVV10": 0.81, "HSE06-D3(BJ)": 0.85, "rev-vdW-DF2": 0.8, "RPBE": 0.83, "ωB97M-V": 1.1}, {"member": "InP, at the two atoms of one dimer (bare In and bare P)", "r²SCAN+rVV10": 0.82, "HSE06-D3(BJ)": 0.9, "rev-vdW-DF2": 0.81, "RPBE": 0.67, "ωB97M-V": 1.12}], "agreement": {"margin": 0.03, "all methods but RPBE": {"on_each_member's_sign": {"agree": 2, "disagree": 0}, "on_each_pair's_order": {"agree": 0, "disagree": 0, "too_close_to_tell": 1}}, "all methods": {"on_each_member's_sign": {"agree": 2, "disagree": 0}, "on_each_pair's_order": {"agree": 0, "disagree": 1}}, "HSE06-D3(BJ) against r²SCAN+rVV10": {"on_each_member's_sign": {"agree": 2, "disagree": 0}, "on_each_pair's_order": {"agree": 0, "disagree": 0, "too_close_to_tell": 1}, "mean_difference": 0.06, "mean_absolute_difference_as_percent_of_the_mean_size": 7.4, "mean_absolute_difference_in_changes_between_members_as_percent_of_their_mean_size": null}, "rev-vdW-DF2 against r²SCAN+rVV10": {"on_each_member's_sign": {"agree": 2, "disagree": 0}, "on_each_pair's_order": {"agree": 0, "disagree": 0, "too_close_to_tell": 1}, "mean_difference": -0.01, "mean_absolute_difference_as_percent_of_the_mean_size": 1.2, "mean_absolute_difference_in_changes_between_members_as_percent_of_their_mean_size": null}, "ωB97M-V against r²SCAN+rVV10": {"on_each_member's_sign": {"agree": 2, "disagree": 0}, "on_each_pair's_order": {"agree": 0, "disagree": 0, "too_close_to_tell": 1}, "mean_difference": 0.295, "mean_absolute_difference_as_percent_of_the_mean_size": 36.2, "mean_absolute_difference_in_changes_between_members_as_percent_of_their_mean_size": null}, "RPBE against r²SCAN+rVV10": {"on_each_member's_sign": {"agree": 2, "disagree": 0}, "on_each_pair's_order": {"agree": 0, "disagree": 0, "too_close_to_tell": 1}, "mean_difference": -0.065, "mean_absolute_difference_as_percent_of_the_mean_size": 10.4, "mean_absolute_difference_in_changes_between_members_as_percent_of_their_mean_size": null}}}, {"quantity": "the largest rise on the whole way from the reactants to the products, any desorption included, in eV", "methods_and_checks": ["Plane-wave PAW DFT on slabs in the DFT code, with no zero-point terms. A learned potential proposed the structures, r²SCAN+rVV10 converged them, and any other method is a single point on those. This sort of step missed our check against measurements. Against 3 measured activation energies of hydrides' and HCl's sticking on Si(001) and Ge(001), with zero-point terms added and the lowest of our mechanisms for each, r²SCAN+rVV10 was off by 0.33 eV on average (98% of their mean size), and too low in each. On the same structures the error was 0.26 eV (77%) in HSE06-D3(BJ), 0.21 eV (62%) in rev-vdW-DF2, 0.19 eV (57%) in RPBE. An apparent activation energy of sticking is only a rough measure of the saddle's energy from the gas. RPBE has no dispersion term, so can put a state that dispersion binds, as it does a large adsorbed molecule, far too high. The methods' agreement is therefore also counted without it."], "members": [{"member": "GaP, at the two atoms of one dimer (bare Ga and bare P)", "r²SCAN+rVV10": 0.81, "HSE06-D3(BJ)": 0.85, "rev-vdW-DF2": 0.8, "RPBE": 0.83, "ωB97M-V": 1.1}, {"member": "InP, at the two atoms of one dimer (bare In and bare P)", "r²SCAN+rVV10": 0.82, "HSE06-D3(BJ)": 0.9, "rev-vdW-DF2": 0.81, "RPBE": 0.67, "ωB97M-V": 1.12}], "agreement": {"margin": 0.03, "all methods but RPBE": {"on_each_member's_sign": {"agree": 2, "disagree": 0}, "on_each_pair's_order": {"agree": 0, "disagree": 0, "too_close_to_tell": 1}}, "all methods": {"on_each_member's_sign": {"agree": 2, "disagree": 0}, "on_each_pair's_order": {"agree": 0, "disagree": 1}}, "HSE06-D3(BJ) against r²SCAN+rVV10": {"on_each_member's_sign": {"agree": 2, "disagree": 0}, "on_each_pair's_order": {"agree": 0, "disagree": 0, "too_close_to_tell": 1}, "mean_difference": 0.06, "mean_absolute_difference_as_percent_of_the_mean_size": 7.4, "mean_absolute_difference_in_changes_between_members_as_percent_of_their_mean_size": null}, "rev-vdW-DF2 against r²SCAN+rVV10": {"on_each_member's_sign": {"agree": 2, "disagree": 0}, "on_each_pair's_order": {"agree": 0, "disagree": 0, "too_close_to_tell": 1}, "mean_difference": -0.01, "mean_absolute_difference_as_percent_of_the_mean_size": 1.2, "mean_absolute_difference_in_changes_between_members_as_percent_of_their_mean_size": null}, "ωB97M-V against r²SCAN+rVV10": {"on_each_member's_sign": {"agree": 2, "disagree": 0}, "on_each_pair's_order": {"agree": 0, "disagree": 0, "too_close_to_tell": 1}, "mean_difference": 0.295, "mean_absolute_difference_as_percent_of_the_mean_size": 36.2, "mean_absolute_difference_in_changes_between_members_as_percent_of_their_mean_size": null}, "RPBE against r²SCAN+rVV10": {"on_each_member's_sign": {"agree": 2, "disagree": 0}, "on_each_pair's_order": {"agree": 0, "disagree": 0, "too_close_to_tell": 1}, "mean_difference": -0.065, "mean_absolute_difference_as_percent_of_the_mean_size": 10.4, "mean_absolute_difference_in_changes_between_members_as_percent_of_their_mean_size": null}}}, {"quantity": "the saddle's energy from the gas, in eV", "methods_and_checks": ["Plane-wave PAW DFT on slabs in the DFT code, with no zero-point terms. A learned potential proposed the structures, r²SCAN+rVV10 converged them, and any other method is a single point on those. This sort of step missed our check against measurements. Against 3 measured activation energies of hydrides' and HCl's sticking on Si(001) and Ge(001), with zero-point terms added and the lowest of our mechanisms for each, r²SCAN+rVV10 was off by 0.33 eV on average (98% of their mean size), and too low in each. On the same structures the error was 0.26 eV (77%) in HSE06-D3(BJ), 0.21 eV (62%) in rev-vdW-DF2, 0.19 eV (57%) in RPBE. An apparent activation energy of sticking is only a rough measure of the saddle's energy from the gas. RPBE has no dispersion term, so can put a state that dispersion binds, as it does a large adsorbed molecule, far too high. The methods' agreement is therefore also counted without it."], "members": [{"member": "GaP, at the two atoms of one dimer (bare Ga and bare P)", "r²SCAN+rVV10": 0.25, "HSE06-D3(BJ)": 0.19, "rev-vdW-DF2": 0.37, "RPBE": 0.67, "ωB97M-V": 0.58}, {"member": "InP, at the two atoms of one dimer (bare In and bare P)", "r²SCAN+rVV10": 0.31, "HSE06-D3(BJ)": 0.25, "rev-vdW-DF2": 0.41, "RPBE": 0.7, "ωB97M-V": 0.6}], "agreement": {"margin": 0.03, "all methods but RPBE": {"on_each_member's_sign": {"agree": 2, "disagree": 0}, "on_each_pair's_order": {"agree": 0, "disagree": 0, "too_close_to_tell": 1}}, "all methods": {"on_each_member's_sign": {"agree": 2, "disagree": 0}, "on_each_pair's_order": {"agree": 0, "disagree": 0, "too_close_to_tell": 1}}, "HSE06-D3(BJ) against r²SCAN+rVV10": {"on_each_member's_sign": {"agree": 2, "disagree": 0}, "on_each_pair's_order": {"agree": 1, "disagree": 0}, "mean_difference": -0.06, "mean_absolute_difference_as_percent_of_the_mean_size": 21.4, "mean_absolute_difference_in_changes_between_members_as_percent_of_their_mean_size": 0.0}, "rev-vdW-DF2 against r²SCAN+rVV10": {"on_each_member's_sign": {"agree": 2, "disagree": 0}, "on_each_pair's_order": {"agree": 1, "disagree": 0}, "mean_difference": 0.11, "mean_absolute_difference_as_percent_of_the_mean_size": 39.3, "mean_absolute_difference_in_changes_between_members_as_percent_of_their_mean_size": 33.3}, "ωB97M-V against r²SCAN+rVV10": {"on_each_member's_sign": {"agree": 2, "disagree": 0}, "on_each_pair's_order": {"agree": 0, "disagree": 0, "too_close_to_tell": 1}, "mean_difference": 0.31, "mean_absolute_difference_as_percent_of_the_mean_size": 110.7, "mean_absolute_difference_in_changes_between_members_as_percent_of_their_mean_size": 66.7}, "RPBE against r²SCAN+rVV10": {"on_each_member's_sign": {"agree": 2, "disagree": 0}, "on_each_pair's_order": {"agree": 0, "disagree": 0, "too_close_to_tell": 1}, "mean_difference": 0.405, "mean_absolute_difference_as_percent_of_the_mean_size": 144.6, "mean_absolute_difference_in_changes_between_members_as_percent_of_their_mean_size": 50.0}}}, {"quantity": "the adsorption energy, in eV", "methods_and_checks": ["Plane-wave PAW DFT on slabs in the DFT code, with no zero-point terms. A learned potential proposed the structures, r²SCAN+rVV10 converged them, and any other method is a single point on those. This sort of step missed our check against measurements. Against 3 measured activation energies of hydrides' and HCl's sticking on Si(001) and Ge(001), with zero-point terms added and the lowest of our mechanisms for each, r²SCAN+rVV10 was off by 0.33 eV on average (98% of their mean size), and too low in each. On the same structures the error was 0.26 eV (77%) in HSE06-D3(BJ), 0.21 eV (62%) in rev-vdW-DF2, 0.19 eV (57%) in RPBE. An apparent activation energy of sticking is only a rough measure of the saddle's energy from the gas. RPBE has no dispersion term, so can put a state that dispersion binds, as it does a large adsorbed molecule, far too high. The methods' agreement is therefore also counted without it."], "members": [{"member": "GaP, at the two atoms of one dimer (bare Ga and bare P)", "r²SCAN+rVV10": -0.56, "HSE06-D3(BJ)": -0.66, "rev-vdW-DF2": -0.43, "RPBE": -0.16, "ωB97M-V": -0.52}, {"member": "InP, at the two atoms of one dimer (bare In and bare P)", "r²SCAN+rVV10": -0.51, "HSE06-D3(BJ)": -0.65, "rev-vdW-DF2": -0.4, "RPBE": 0.03, "ωB97M-V": -0.51}], "agreement": {"margin": 0.03, "all methods but RPBE": {"on_each_member's_sign": {"agree": 2, "disagree": 0}, "on_each_pair's_order": {"agree": 0, "disagree": 0, "too_close_to_tell": 1}}, "all methods": {"on_each_member's_sign": {"agree": 1, "disagree": 0, "too_close_to_tell": 1}, "on_each_pair's_order": {"agree": 0, "disagree": 0, "too_close_to_tell": 1}}, "HSE06-D3(BJ) against r²SCAN+rVV10": {"on_each_member's_sign": {"agree": 2, "disagree": 0}, "on_each_pair's_order": {"agree": 0, "disagree": 0, "too_close_to_tell": 1}, "mean_difference": -0.12, "mean_absolute_difference_as_percent_of_the_mean_size": 22.4, "mean_absolute_difference_in_changes_between_members_as_percent_of_their_mean_size": 80.0}, "rev-vdW-DF2 against r²SCAN+rVV10": {"on_each_member's_sign": {"agree": 2, "disagree": 0}, "on_each_pair's_order": {"agree": 0, "disagree": 0, "too_close_to_tell": 1}, "mean_difference": 0.12, "mean_absolute_difference_as_percent_of_the_mean_size": 22.4, "mean_absolute_difference_in_changes_between_members_as_percent_of_their_mean_size": 40.0}, "ωB97M-V against r²SCAN+rVV10": {"on_each_member's_sign": {"agree": 2, "disagree": 0}, "on_each_pair's_order": {"agree": 0, "disagree": 0, "too_close_to_tell": 1}, "mean_difference": 0.02, "mean_absolute_difference_as_percent_of_the_mean_size": 3.7, "mean_absolute_difference_in_changes_between_members_as_percent_of_their_mean_size": 80.0}, "RPBE against r²SCAN+rVV10": {"on_each_member's_sign": {"agree": 1, "disagree": 0, "too_close_to_tell": 1}, "on_each_pair's_order": {"agree": 1, "disagree": 0}, "mean_difference": 0.47, "mean_absolute_difference_as_percent_of_the_mean_size": 87.9, "mean_absolute_difference_in_changes_between_members_as_percent_of_their_mean_size": 280.0}}}, {"quantity": "the reaction energy, in eV", "methods_and_checks": ["Plane-wave PAW DFT on slabs in the DFT code, with no zero-point terms. A learned potential proposed the structures, r²SCAN+rVV10 converged them, and any other method is a single point on those. This sort of step missed our check against measurements. Against 3 measured activation energies of hydrides' and HCl's sticking on Si(001) and Ge(001), with zero-point terms added and the lowest of our mechanisms for each, r²SCAN+rVV10 was off by 0.33 eV on average (98% of their mean size), and too low in each. On the same structures the error was 0.26 eV (77%) in HSE06-D3(BJ), 0.21 eV (62%) in rev-vdW-DF2, 0.19 eV (57%) in RPBE. An apparent activation energy of sticking is only a rough measure of the saddle's energy from the gas. RPBE has no dispersion term, so can put a state that dispersion binds, as it does a large adsorbed molecule, far too high. The methods' agreement is therefore also counted without it."], "members": [{"member": "GaP, at the two atoms of one dimer (bare Ga and bare P)", "r²SCAN+rVV10": -1.14, "HSE06-D3(BJ)": -1.25, "rev-vdW-DF2": -0.99, "RPBE": -0.72, "ωB97M-V": -1.12}, {"member": "InP, at the two atoms of one dimer (bare In and bare P)", "r²SCAN+rVV10": -1.05, "HSE06-D3(BJ)": -1.15, "rev-vdW-DF2": -0.91, "RPBE": -0.69, "ωB97M-V": -1.07}], "agreement": {"margin": 0.03, "all methods but RPBE": {"on_each_member's_sign": {"agree": 2, "disagree": 0}, "on_each_pair's_order": {"agree": 1, "disagree": 0}}, "all methods": {"on_each_member's_sign": {"agree": 2, "disagree": 0}, "on_each_pair's_order": {"agree": 0, "disagree": 0, "too_close_to_tell": 1}}, "HSE06-D3(BJ) against r²SCAN+rVV10": {"on_each_member's_sign": {"agree": 2, "disagree": 0}, "on_each_pair's_order": {"agree": 1, "disagree": 0}, "mean_difference": -0.105, "mean_absolute_difference_as_percent_of_the_mean_size": 9.6, "mean_absolute_difference_in_changes_between_members_as_percent_of_their_mean_size": 11.1}, "rev-vdW-DF2 against r²SCAN+rVV10": {"on_each_member's_sign": {"agree": 2, "disagree": 0}, "on_each_pair's_order": {"agree": 1, "disagree": 0}, "mean_difference": 0.145, "mean_absolute_difference_as_percent_of_the_mean_size": 13.2, "mean_absolute_difference_in_changes_between_members_as_percent_of_their_mean_size": 11.1}, "ωB97M-V against r²SCAN+rVV10": {"on_each_member's_sign": {"agree": 2, "disagree": 0}, "on_each_pair's_order": {"agree": 1, "disagree": 0}, "mean_difference": 0.0, "mean_absolute_difference_as_percent_of_the_mean_size": 1.8, "mean_absolute_difference_in_changes_between_members_as_percent_of_their_mean_size": 44.4}, "RPBE against r²SCAN+rVV10": {"on_each_member's_sign": {"agree": 2, "disagree": 0}, "on_each_pair's_order": {"agree": 0, "disagree": 0, "too_close_to_tell": 1}, "mean_difference": 0.39, "mean_absolute_difference_as_percent_of_the_mean_size": 35.6, "mean_absolute_difference_in_changes_between_members_as_percent_of_their_mean_size": 66.7}}}]}